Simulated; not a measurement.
{"formula": "C14H10MnN6Ni", "space_group": "C2/m", "property": "electronic permittivity and Born charges", "method": {"name": "HSE06 perturbation theory, with the ions held, on the structure from r²SCAN+rVV10, in its magnetic order", "program": "dft", "known_error": "In our tests of HSE06 on 15 magnetic insulators, beside four in which it gave no value or didn't finish, the electronic permittivity was typically 6% from the measured one, and no crystal's mean error was much over 10%, except in two compounds of Eu, whose values were 20 and 51% too high, but no tested crystal was molecular or hydrogen-bonded or was made of layers or chains."}, "notes": ["The indices and the reflectance, at normal incidence, hold well below the gap and above the vibrations, and the polarisability is by Clausius and Mossotti's relation. A single permittivity is a mean over directions, and the single index and the reflectance follow from the mean electronic permittivity. The principal indices are listed lowest first, and the birefringence is their spread.", "Tensors have x along a and y in the plane of a and b, and a Born tensor is that of the atom at its site's listed position, with a row for each direction of the field. An element's sites are numbered in the structure's order.", "The structure's stability wasn't tested in HSE06.", "The remaining notes are on the crystal's structure and ground state.", "Without a U, the gap in r²SCAN+rVV10 of a compound with moments on an open d shell can be several times too narrow.", "r²SCAN+rVV10 can choose the wrong magnetic order, or give one to a crystal that really has none."], "structure": {"cell": {"a": 15.488, "b": 7.238, "c": 6.935, "beta": 107.54}, "sites": [["Mn", "2a", 0, 0, 0], ["Ni", "2d", 0, 0.5, 0.5], ["C", "4i", 0.1553, 0, 0.7805], ["C", "4i", 0.2077, 0, 0.1279], ["C", "4i", 0.2427, 0, 0.7666], ["C", "4i", 0.2969, 0, 0.127], ["C", "4i", 0.3153, 0, 0.9433], ["C", "8j", 0.0277, 0.322, 0.341], ["N", "4i", 0.1379, 0, 0.9584], ["N", "8j", 0.0424, 0.21, 0.235], ["H", "4i", 0.097, 0, 0.6461], ["H", "4i", 0.1902, 0, 0.2679], ["H", "4i", 0.2539, 0, 0.6197], ["H", "4i", 0.3512, 0, 0.2694], ["H", "4i", 0.3844, 0, 0.9376]], "relaxed_in": "r²SCAN+rVV10", "starting_structure": "a measured one from the Crystallography Open Database"}, "values": {"electronic_permittivity": 2.72, "refractive_index": 1.65, "principal_refractive_indices": [1.595, 1.628, 1.726], "birefringence": 0.131, "reflectance_below_the_gap": 0.06, "electronic_polarisability_Å3_per_formula_unit": 32.3, "electronic_permittivity_tensor": [[2.73, 0, -0.14], [0, 2.54, 0], [-0.14, 0, 2.9]], "born_charges_e": [{"site": "Mn", "mean": 2.62, "tensor": [[2.7, 0, -0.51], [0, 2.64, 0], [0.17, 0, 2.51]]}, {"site": "Ni", "mean": -0.17, "tensor": [[0.16, 0, 0.5], [0, -0.59, 0], [0.73, 0, -0.09]]}, {"site": "C1", "mean": 0.21, "tensor": [[0.39, 0, -0.11], [0, -0.01, 0], [0.31, 0, 0.25]]}, {"site": "C2", "mean": 0.23, "tensor": [[0.38, 0, -0.01], [0, 0.05, 0], [-0.34, 0, 0.25]]}, {"site": "C3", "mean": -0.16, "tensor": [[-0.33, 0, -0.17], [0, -0.13, 0], [-0.37, 0, -0.02]]}, {"site": "C4", "mean": -0.15, "tensor": [[-0.3, 0, 0.24], [0, -0.1, 0], [0.35, 0, -0.06]]}, {"site": "C5", "mean": 0.11, "tensor": [[0.2, 0, 0.01], [0, -0.03, 0], [-0.02, 0, 0.15]]}, {"site": "C6", "mean": 0.35, "tensor": [[0.16, -0.14, -0.3], [-0.13, 0.54, 0.15], [-0.34, 0.16, 0.34]]}, {"site": "N1", "mean": -0.72, "tensor": [[-1.07, 0, 0.1], [0, -0.47, 0], [-0.04, 0, -0.61]]}, {"site": "N2", "mean": -0.95, "tensor": [[-0.74, 0.21, 0.28], [0.12, -1.12, -0.49], [0.14, -0.47, -1.0]]}, {"site": "H1", "mean": 0.1, "tensor": [[0.08, 0, -0.02], [0, 0.2, 0], [-0.05, 0, 0.04]]}, {"site": "H2", "mean": 0.09, "tensor": [[0.13, 0, 0.04], [0, 0.16, 0], [0.04, 0, -0.01]]}, {"site": "H3", "mean": 0.07, "tensor": [[0.08, 0, 0.07], [0, 0.16, 0], [0.07, 0, -0.02]]}, {"site": "H4", "mean": 0.07, "tensor": [[0.09, 0, -0.06], [0, 0.15, 0], [-0.01, 0, -0.02]]}, {"site": "H5", "mean": 0.13, "tensor": [[0.08, 0, -0.04], [0, 0.16, 0], [-0.02, 0, 0.16]]}]}, "ground_state": {"method": "r²SCAN+rVV10", "program": "dft", "energy_above_hull_meV_per_atom": 228, "magnetic_order": "antiferromagnetic"}, "notes_on_the_results": {"notes": ["Light that passes straight through the layers has indices of 1.595 and 1.721, which differ by 0.126.", "The remaining notes are on the crystal's structure and ground state.", "Its volume ends 7% smaller than in the measured structure from which it began. The calculation leaves out thermal and zero-point expansion."]}, "run_times": {"this_property": ["HSE06 single point (64 atoms, 12 k-points, spin-polarised): 89 s on 16 vCPUs (AMD EPYC).", "HSE06 DFPT permittivity and Born charges with their ground state (64 atoms, 12 k-points, further k-points of its own for the field's response, spin-polarised): 14 min on 32 vCPUs (AMD EPYC).", "Together these used 7.6 vCPU-hours."]}}